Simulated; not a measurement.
{"material": "amorphous Ti₀.₇Mg₀.₃O₁.₇ on 4H-SiC", "family": "amorphous insulators on GaN and silicon carbide", "design": {"channel": "4H-SiC", "host": "Ti", "guest": "Mg", "share": 0.3, "nitrogen": 0}, "what": "one periodic stack of amorphous Ti₀.₇Mg₀.₃O₁.₇ and 4H-SiC(0001), with two interfaces", "formula": "Mg11Ti26C120H24O75Si120", "method": "Quenched from the melt with the learned potential PET-MAD, and partly relaxed in r²SCAN with the channel's inner planes held. The barriers use this stack's line-up, HSE06 edges for the channel, and dielectric-dependent PBE0 edges for the vibrating glass. The channel is two mirrored halves, whose backs are capped with hydrogen and face each other across a gap.", "check_against_measurements": {"summary": "Barriers for holes were compared with 18 photoemission values from three groups, mostly of simple oxides on GaN. A change of insulator within one group's values was 0.63 eV off, against 1.03 eV for predicting no change, but among the metal oxides alone it was hardly better than predicting no change. Barriers for electrons failed the same check (1.6 eV off, no better than no change), and oxynitrides, the interface's own dipole and the other properties are unchecked.", "properties": {"barrier for holes": {"bar": "missed, with an error in a change of 0.63 eV, where 0.5 was allowed and predicting no change gives 1.03", "least_change_taken_as_resolved": "0.65 eV"}}, "failed": {"barrier for electrons": "an error in a change of 1.63 eV, against a bar of 0.50 and 1.60 for predicting no change"}}, "known_limit": "Against 12 measured cases on GaN and SiC, ten of this method's conduction edges were within about 0.8 eV, as often high as low. MgO's was about 3 eV too low, and that of an oxide of Al and Ti 1.5 eV too high. So a change in the barrier for electrons between insulators was no better than predicting none.", "caveats": ["By our own rule, a cell is partly crystallised if its cations' strongest Bragg peak is over half a perfect crystal's. Glassy ones have 0.15 to 0.4 of it, and some lie between.", "The hybrid's gaps of these glasses can miss those of real films by about 2 eV either way. Silica's is 9.9 eV against a measured 8.9 (Afanas'ev and Stesmans, 2000), and MgO's barriers on GaN are 2.3 eV for holes and 0.1 for electrons, against a measured 1.2 and 2.8 (Supardan and colleagues, 2019)."], "quench_ps": 13.8, "partly_crystallised": false, "strongest_bragg_peak_of_the_cations": 0.23, "barriers_ev": {"electrons": -0.246, "holes": 2.094}, "r2scan_gap_at_one_k_point_ev": 1.686, "largest_force_left_ev_angstrom": 0.286, "structure_from_learned_potential": {"lattice_angstrom": [[9.228, 5.328, 0.0], [-9.228, 5.328, 0.0], [0.0, 0.0, 42.777]], "sites_fractional": [["Si", 0.9975, 0.5032, 0.6419], ["Si", 0.1663, 0.8379, 0.6406], ["Si", 0.9968, 0.9992, 0.6424], ["Si", 0.1683, 0.3362, 0.6405], ["Si", 0.3353, 0.6701, 0.6395], ["Si", 0.3342, 0.1698, 0.64], ["Si", 0.5011, 0.5023, 0.6398], ["Si", 0.6651, 0.8388, 0.641], ["Si", 0.5041, 0.0084, 0.6409], ["Si", 0.6704, 0.3388, 0.6402], ["Si", 0.8372, 0.6714, 0.6407], ["Si", 0.8331, 0.167, 0.6424], ["C", 0.1663, 0.6692, 0.6269], ["C", 0.335, 0.0035, 0.6261], ["C", 0.1649, 0.1668, 0.6266], ["C", 0.334, 0.5022, 0.6253], ["C", 0.5005, 0.839, 0.6256], ["C", 0.5016, 0.3354, 0.6256], ["C", 0.6679, 0.6711, 0.6271], ["C", 0.8337, 0.0024, 0.6265], ["C", 0.6706, 0.1716, 0.626], ["C", 0.8341, 0.5042, 0.6253], ["C", 0.0009, 0.8374, 0.6256], ["C", 0.0001, 0.3355, 0.6277], ["Si", 0.1661, 0.6669, 0.5822], ["Si", 0.3336, 0.0005, 0.5819], ["Si", 0.1658, 0.1661, 0.5822], ["Si", 0.3333, 0.5001, 0.5815], ["Si", 0.5003, 0.8346, 0.5818], ["Si", 0.5003, 0.3335, 0.5816], ["Si", 0.667, 0.6676, 0.5823], ["Si", 0.8335, 0.0005, 0.5823], ["Si", 0.6676, 0.1674, 0.582], ["Si", 0.8335, 0.5007, 0.5817], ["Si", 0.0001, 0.8342, 0.5818], ["Si", 0.9996, 0.3335, 0.5826], ["C", 0.1667, 0.5, 0.5672], ["C", 0.3333, 0.8333, 0.5672], ["C", 0.1667, 1.0, 0.5672], ["C", 0.3333, 0.3333, 0.5672], ["C", 0.5, 0.6667, 0.5672], ["C", 0.5, 0.1667, 0.5672], ["C", 0.6667, 0.5, 0.5672], ["C", 0.8333, 0.8333, 0.5672], ["C", 0.6667, 1.0, 0.5672], ["C", 0.8333, 0.3333, 0.5672], ["C", 0.0, 0.6667, 0.5672], ["C", 0.0, 0.1667, 0.5672], ["Si", 0.1667, 0.5, 0.5229], ["Si", 0.3333, 0.8333, 0.5229], ["Si", 0.1667, 1.0, 0.5229], ["Si", 0.3333, 0.3333, 0.5229], ["Si", 0.5, 0.6667, 0.5229], ["Si", 0.5, 0.1667, 0.5229], ["Si", 0.6667, 0.5, 0.5229], ["Si", 0.8333, 0.8333, 0.5229], ["Si", 0.6667, 1.0, 0.5229], ["Si", 0.8333, 0.3333, 0.5229], ["Si", 0.0, 0.6667, 0.5229], ["Si", 0.0, 0.1667, 0.5229], ["C", 0.1667, 0.6667, 0.5082], ["C", 0.3333, 0.0, 0.5082], ["C", 0.1667, 0.1667, 0.5082], ["C", 0.3333, 0.5, 0.5082], ["C", 0.5, 0.8333, 0.5082], ["C", 0.5, 0.3333, 0.5082], ["C", 0.6667, 0.6667, 0.5082], ["C", 0.8333, 0.0, 0.5082], ["C", 0.6667, 0.1667, 0.5082], ["C", 0.8333, 0.5, 0.5082], ["C", 0.0, 0.8333, 0.5082], ["C", 0.0, 0.3333, 0.5082], ["Si", 0.1667, 0.6667, 0.464], ["Si", 0.3333, 0.0, 0.464], ["Si", 0.1667, 0.1667, 0.464], ["Si", 0.3333, 0.5, 0.464], ["Si", 0.5, 0.8333, 0.464], ["Si", 0.5, 0.3333, 0.464], ["Si", 0.6667, 0.6667, 0.464], ["Si", 0.8333, 0.0, 0.464], ["Si", 0.6667, 0.1667, 0.464], ["Si", 0.8333, 0.5, 0.464], ["Si", 0.0, 0.8333, 0.464], ["Si", 0.0, 0.3333, 0.464], ["C", 1.0, 0.5, 0.4495], ["C", 0.1667, 0.8333, 0.4495], ["C", 0.0, 0.0, 0.4495], ["C", 0.1667, 0.3333, 0.4495], ["C", 0.3333, 0.6667, 0.4495], ["C", 0.3333, 0.1667, 0.4495], ["C", 0.5, 0.5, 0.4495], ["C", 0.6667, 0.8333, 0.4495], ["C", 0.5, 1.0, 0.4495], ["C", 0.6667, 0.3333, 0.4495], ["C", 0.8333, 0.6667, 0.4495], ["C", 0.8333, 0.1667, 0.4495], ["Si", 1.0, 0.5, 0.4052], ["Si", 0.1667, 0.8333, 0.4052], ["Si", 0.0, 0.0, 0.4052], ["Si", 0.1667, 0.3333, 0.4052], ["Si", 0.3333, 0.6667, 0.4052], ["Si", 0.3333, 0.1667, 0.4052], ["Si", 0.5, 0.5, 0.4052], ["Si", 0.6667, 0.8333, 0.4052], ["Si", 0.5, 1.0, 0.4052], ["Si", 0.6667, 0.3333, 0.4052], ["Si", 0.8333, 0.6667, 0.4052], ["Si", 0.8333, 0.1667, 0.4052], ["C", 0.1667, 0.6667, 0.3904], ["C", 0.3333, 0.0, 0.3904], ["C", 0.1667, 0.1667, 0.3904], ["C", 0.3333, 0.5, 0.3904], ["C", 0.5, 0.8333, 0.3904], ["C", 0.5, 0.3333, 0.3904], ["C", 0.6667, 0.6667, 0.3904], ["C", 0.8333, 0.0, 0.3904], ["C", 0.6667, 0.1667, 0.3904], ["C", 0.8333, 0.5, 0.3904], ["C", 0.0, 0.8333, 0.3904], ["C", 0.0, 0.3333, 0.3904], ["H", 0.1667, 0.6667, 0.3654], ["H", 0.3333, 0.0, 0.3654], ["H", 0.1667, 0.1667, 0.3654], ["H", 0.3333, 0.5, 0.3654], ["H", 0.5, 0.8333, 0.3654], ["H", 0.5, 0.3333, 0.3654], ["H", 0.6667, 0.6667, 0.3654], ["H", 0.8333, 0.0, 0.3654], ["H", 0.6667, 0.1667, 0.3654], ["H", 0.8333, 0.5, 0.3654], ["H", 0.0, 0.8333, 0.3654], ["H", 0.0, 0.3333, 0.3654], ["Si", 0.9991, 0.4987, 0.9994], ["Si", 0.1687, 0.8337, 0.9999], ["Si", 0.9991, 0.0003, 0.9995], ["Si", 0.167, 0.3379, 0.9992], ["Si", 0.3334, 0.6686, 0.9998], ["Si", 0.3325, 0.1709, 0.9992], ["Si", 0.5008, 0.5007, 0.9988], ["Si", 0.6678, 0.8333, 0.0006], ["Si", 0.4956, 0.0001, 0.0012], ["Si", 0.6621, 0.3326, 0.9994], ["Si", 0.833, 0.6682, 0.0007], ["Si", 0.8322, 0.1711, 0.9983], ["C", 0.1662, 0.666, 0.0146], ["C", 0.3309, 0.0026, 0.0148], ["C", 0.1649, 0.1685, 0.0137], ["C", 0.3345, 0.5027, 0.014], ["C", 0.4999, 0.8341, 0.0145], ["C", 0.4986, 0.3346, 0.0148], ["C", 0.666, 0.6662, 0.015], ["C", 0.8336, 0.0035, 0.0138], ["C", 0.665, 0.167, 0.0142], ["C", 0.8317, 0.4993, 0.0138], ["C", 0.0016, 0.8349, 0.0145], ["C", 0.9991, 0.3336, 0.0144], ["Si", 0.1665, 0.6663, 0.0587], ["Si", 0.3326, 0.0007, 0.0589], ["Si", 0.1663, 0.1669, 0.0584], ["Si", 0.3336, 0.5005, 0.0584], ["Si", 0.4999, 0.8332, 0.0589], ["Si", 0.4998, 0.3336, 0.0587], ["Si", 0.6663, 0.6662, 0.0589], ["Si", 0.8336, 0.0011, 0.0584], ["Si", 0.6666, 0.1669, 0.0586], ["Si", 0.8329, 0.4997, 0.0584], ["Si", 0.0006, 0.8338, 0.0587], ["Si", 0.9998, 0.3332, 0.0585], ["C", 0.1667, 0.5, 0.0734], ["C", 0.3333, 0.8333, 0.0734], ["C", 0.1667, 1.0, 0.0734], ["C", 0.3333, 0.3333, 0.0734], ["C", 0.5, 0.6667, 0.0734], ["C", 0.5, 0.1667, 0.0734], ["C", 0.6667, 0.5, 0.0734], ["C", 0.8333, 0.8333, 0.0734], ["C", 0.6667, 1.0, 0.0734], ["C", 0.8333, 0.3333, 0.0734], ["C", 0.0, 0.6667, 0.0734], ["C", 0.0, 0.1667, 0.0734], ["Si", 0.1667, 0.5, 0.1177], ["Si", 0.3333, 0.8333, 0.1177], ["Si", 0.1667, 1.0, 0.1177], ["Si", 0.3333, 0.3333, 0.1177], ["Si", 0.5, 0.6667, 0.1177], ["Si", 0.5, 0.1667, 0.1177], ["Si", 0.6667, 0.5, 0.1177], ["Si", 0.8333, 0.8333, 0.1177], ["Si", 0.6667, 1.0, 0.1177], ["Si", 0.8333, 0.3333, 0.1177], ["Si", 0.0, 0.6667, 0.1177], ["Si", 0.0, 0.1667, 0.1177], ["C", 0.1667, 0.6667, 0.1325], ["C", 0.3333, 0.0, 0.1325], ["C", 0.1667, 0.1667, 0.1325], ["C", 0.3333, 0.5, 0.1325], ["C", 0.5, 0.8333, 0.1325], ["C", 0.5, 0.3333, 0.1325], ["C", 0.6667, 0.6667, 0.1325], ["C", 0.8333, 0.0, 0.1325], ["C", 0.6667, 0.1667, 0.1325], ["C", 0.8333, 0.5, 0.1325], ["C", 0.0, 0.8333, 0.1325], ["C", 0.0, 0.3333, 0.1325], ["Si", 0.1667, 0.6667, 0.1766], ["Si", 0.3333, 0.0, 0.1766], ["Si", 0.1667, 0.1667, 0.1766], ["Si", 0.3333, 0.5, 0.1766], ["Si", 0.5, 0.8333, 0.1766], ["Si", 0.5, 0.3333, 0.1766], ["Si", 0.6667, 0.6667, 0.1766], ["Si", 0.8333, 0.0, 0.1766], ["Si", 0.6667, 0.1667, 0.1766], ["Si", 0.8333, 0.5, 0.1766], ["Si", 0.0, 0.8333, 0.1766], ["Si", 0.0, 0.3333, 0.1766], ["C", 1.0, 0.5, 0.1912], ["C", 0.1667, 0.8333, 0.1912], ["C", 0.0, 0.0, 0.1912], ["C", 0.1667, 0.3333, 0.1912], ["C", 0.3333, 0.6667, 0.1912], ["C", 0.3333, 0.1667, 0.1912], ["C", 0.5, 0.5, 0.1912], ["C", 0.6667, 0.8333, 0.1912], ["C", 0.5, 1.0, 0.1912], ["C", 0.6667, 0.3333, 0.1912], ["C", 0.8333, 0.6667, 0.1912], ["C", 0.8333, 0.1667, 0.1912], ["Si", 1.0, 0.5, 0.2354], ["Si", 0.1667, 0.8333, 0.2354], ["Si", 0.0, 0.0, 0.2354], ["Si", 0.1667, 0.3333, 0.2354], ["Si", 0.3333, 0.6667, 0.2354], ["Si", 0.3333, 0.1667, 0.2354], ["Si", 0.5, 0.5, 0.2354], ["Si", 0.6667, 0.8333, 0.2354], ["Si", 0.5, 1.0, 0.2354], ["Si", 0.6667, 0.3333, 0.2354], ["Si", 0.8333, 0.6667, 0.2354], ["Si", 0.8333, 0.1667, 0.2354], ["C", 0.1667, 0.6667, 0.2502], ["C", 0.3333, 0.0, 0.2502], ["C", 0.1667, 0.1667, 0.2502], ["C", 0.3333, 0.5, 0.2502], ["C", 0.5, 0.8333, 0.2502], ["C", 0.5, 0.3333, 0.2502], ["C", 0.6667, 0.6667, 0.2502], ["C", 0.8333, 0.0, 0.2502], ["C", 0.6667, 0.1667, 0.2502], ["C", 0.8333, 0.5, 0.2502], ["C", 0.0, 0.8333, 0.2502], ["C", 0.0, 0.3333, 0.2502], ["H", 0.1667, 0.6667, 0.2752], ["H", 0.3333, 0.0, 0.2752], ["H", 0.1667, 0.1667, 0.2752], ["H", 0.3333, 0.5, 0.2752], ["H", 0.5, 0.8333, 0.2752], ["H", 0.5, 0.3333, 0.2752], ["H", 0.6667, 0.6667, 0.2752], ["H", 0.8333, 0.0, 0.2752], ["H", 0.6667, 0.1667, 0.2752], ["H", 0.8333, 0.5, 0.2752], ["H", 0.0, 0.8333, 0.2752], ["H", 0.0, 0.3333, 0.2752], ["Ti", 0.3454, 0.8318, 0.9358], ["Ti", 0.4283, 0.6183, 0.8607], ["O", 0.6816, 0.3467, 0.6787], ["O", 0.656, 0.8556, 0.7352], ["Ti", 0.9489, 0.3381, 0.9277], ["O", 0.4905, 0.4876, 0.6779], ["O", 0.3603, 0.0065, 0.7926], ["O", 0.0396, 0.2628, 0.907], ["Ti", 0.8016, 0.4204, 0.8788], ["Ti", 0.3371, 0.3392, 0.6987], ["Ti", 0.9539, 0.0643, 0.8757], ["O", 0.1767, 0.9805, 0.7324], ["Ti", 0.3054, 0.8273, 0.8163], ["Mg", 0.1515, 0.1776, 0.9364], ["Ti", 0.0263, 0.8604, 0.71], ["O", 0.357, 0.1694, 0.8494], ["O", 0.4747, 0.9749, 0.84], ["O", 0.0784, 0.1975, 0.8461], ["Ti", 0.8137, 0.022, 0.7143], ["O", 0.2169, 0.7957, 0.9047], ["O", 0.3751, 0.8398, 0.7284], ["O", 0.6839, 0.8279, 0.9628], ["O", 0.5014, 0.3031, 0.7955], ["O", 0.8756, 0.611, 0.8524], ["Mg", 0.3193, 0.1487, 0.7652], ["O", 0.3489, 0.6199, 0.8974], ["O", 0.9277, 0.7712, 0.9084], ["O", 0.2943, 0.303, 0.7395], ["O", 0.5278, 0.9288, 0.9114], ["O", 0.4769, 0.9912, 0.9631], ["O", 0.4974, 0.494, 0.9607], ["O", 0.9997, 0.3187, 0.7908], ["Ti", 0.673, 0.9908, 0.8249], ["O", 0.9801, 0.5044, 0.6795], ["O", 0.337, 0.6771, 0.9602], ["O", 0.3029, 0.6579, 0.8387], ["O", 0.5111, 0.0294, 0.679], ["O", 0.3062, 0.4213, 0.8518], ["O", 0.1295, 0.1374, 0.7835], ["Ti", 0.6361, 0.4685, 0.8138], ["O", 0.1382, 0.7021, 0.7891], ["Ti", 0.9542, 0.9849, 0.7769], ["Mg", 0.3381, 0.9966, 0.7043], ["Mg", 0.1101, 0.8829, 0.882], ["O", 0.8003, 0.9761, 0.7986], ["O", 0.9975, 0.4958, 0.9611], ["O", 0.5802, 0.6032, 0.7838], ["Ti", 0.6549, 0.8996, 0.8908], ["O", 0.4917, 0.1852, 0.9106], ["O", 0.6562, 0.1311, 0.7991], ["O", 0.6597, 0.3308, 0.8425], ["Ti", 0.8279, 0.8325, 0.9378], ["O", 0.1799, 0.8226, 0.9616], ["O", 0.9594, 0.8298, 0.7971], ["Ti", 0.4969, 0.1528, 0.8255], ["O", 0.3515, 0.6759, 0.6774], ["O", 0.7786, 0.2649, 0.9037], ["O", 0.2735, 0.4308, 0.7946], ["Ti", 0.1193, 0.3772, 0.828], ["O", 0.1504, 0.8008, 0.8427], ["Mg", 0.6276, 0.1379, 0.9345], ["Ti", 0.3915, 0.5975, 0.7733], ["O", 0.8807, 0.8601, 0.739], ["O", 0.6957, 0.0873, 0.7335], ["O", 0.3365, 0.1799, 0.679], ["O", 0.8137, 0.5162, 0.7951], ["O", 0.35, 0.3418, 0.9088], ["O", 0.0041, 0.6813, 0.7276], ["Ti", 0.4946, 0.3168, 0.9329], ["O", 0.3301, 0.1851, 0.9607], ["O", 0.9833, 0.5148, 0.9031], ["O", 0.9805, 0.984, 0.681], ["O", 0.8561, 0.6775, 0.6785], ["O", 0.1855, 0.336, 0.679], ["O", 0.1669, 0.8577, 0.6786], ["Ti", 0.8526, 0.5276, 0.7075], ["O", 0.5834, 0.813, 0.8507], ["O", 0.8344, 0.9906, 0.9125], ["O", 0.9947, 0.994, 0.9605], ["Mg", 0.3466, 0.5088, 0.936], ["O", 0.6031, 0.5733, 0.8473], ["Ti", 0.1295, 0.3145, 0.7606], ["O", 0.1704, 0.3479, 0.9609], ["Mg", 0.5118, 0.991, 0.7621], ["O", 0.467, 0.6128, 0.7317], ["O", 0.6559, 0.8509, 0.6793], ["O", 0.642, 0.3186, 0.9612], ["Mg", 0.161, 0.6226, 0.8754], ["O", 0.6569, 0.7289, 0.9036], ["Ti", 0.9855, 0.6909, 0.8123], ["Ti", 0.4839, 0.7733, 0.7082], ["O", 0.8857, 0.882, 0.8606], ["O", 0.129, 0.0744, 0.8932], ["Mg", 0.9984, 0.6622, 0.9364], ["O", 0.4871, 0.1489, 0.7338], ["O", 0.7969, 0.3652, 0.7339], ["O", 0.7036, 0.558, 0.7277], ["O", 0.966, 0.1397, 0.7407], ["Mg", 0.1759, 0.6819, 0.7441], ["Ti", 0.6492, 0.2033, 0.7111], ["Ti", 0.2691, 0.2475, 0.8705], ["O", 0.4289, 0.78, 0.7864], ["Mg", 0.8156, 0.3247, 0.78], ["O", 0.7028, 0.4881, 0.8994], ["Ti", 0.7681, 0.6779, 0.8752], ["Ti", 0.6734, 0.6845, 0.7459], ["O", 0.2031, 0.5086, 0.7476], ["O", 0.7754, 0.0688, 0.8606], ["O", 0.8229, 0.1526, 0.6809], ["O", 0.8273, 0.1892, 0.9599], ["O", 0.0239, 0.447, 0.847], ["O", 0.8444, 0.6846, 0.9625]]}, "structure_after_r2scan": {"lattice_angstrom": [[9.228, 5.328, 0.0], [-9.228, 5.328, 0.0], [0.0, 0.0, 42.777]], "sites_fractional": [["Si", 0.9972, 0.4988, 0.6411], ["Si", 0.1657, 0.8341, 0.6406], ["Si", 0.9938, 0.994, 0.6427], ["Si", 0.1669, 0.332, 0.6402], ["Si", 0.3364, 0.6675, 0.6408], ["Si", 0.3326, 0.1653, 0.6397], ["Si", 0.4994, 0.4994, 0.6409], ["Si", 0.6633, 0.8375, 0.6403], ["Si", 0.5025, 0.0047, 0.6404], ["Si", 0.6691, 0.3347, 0.6402], ["Si", 0.8363, 0.667, 0.6414], ["Si", 0.8329, 0.1653, 0.6414], ["C", 0.1669, 0.6662, 0.6274], ["C", 0.3334, 0.9999, 0.6259], ["C", 0.163, 0.1624, 0.6268], ["C", 0.3333, 0.4998, 0.6259], ["C", 0.4979, 0.8354, 0.6253], ["C", 0.5006, 0.3332, 0.6261], ["C", 0.6671, 0.6684, 0.6279], ["C", 0.8334, 0.0002, 0.6262], ["C", 0.6693, 0.1686, 0.6258], ["C", 0.8329, 0.5008, 0.6254], ["C", 0.9995, 0.8334, 0.6261], ["C", 0.0, 0.3327, 0.627], ["Si", 0.1667, 0.6665, 0.5824], ["Si", 0.3333, 0.9998, 0.5817], ["Si", 0.1652, 0.165, 0.5822], ["Si", 0.3333, 0.5, 0.5819], ["Si", 0.4994, 0.8338, 0.5816], ["Si", 0.5003, 0.3334, 0.5818], ["Si", 0.6668, 0.6668, 0.5825], ["Si", 0.8337, 0.0001, 0.5821], ["Si", 0.6674, 0.167, 0.5818], ["Si", 0.8332, 0.5002, 0.5817], ["Si", 0.9998, 0.8336, 0.582], ["Si", 0.9998, 0.333, 0.5822], ["C", 0.1667, 0.5, 0.5672], ["C", 0.3333, 0.8333, 0.5672], ["C", 0.1667, 1.0, 0.5672], ["C", 0.3333, 0.3333, 0.5672], ["C", 0.5, 0.6667, 0.5672], ["C", 0.5, 0.1667, 0.5672], ["C", 0.6667, 0.5, 0.5672], ["C", 0.8333, 0.8333, 0.5672], ["C", 0.6667, 1.0, 0.5672], ["C", 0.8333, 0.3333, 0.5672], ["C", 0.0, 0.6667, 0.5672], ["C", 0.0, 0.1667, 0.5672], ["Si", 0.1667, 0.5, 0.5229], ["Si", 0.3333, 0.8333, 0.5229], ["Si", 0.1667, 1.0, 0.5229], ["Si", 0.3333, 0.3333, 0.5229], ["Si", 0.5, 0.6667, 0.5229], ["Si", 0.5, 0.1667, 0.5229], ["Si", 0.6667, 0.5, 0.5229], ["Si", 0.8333, 0.8333, 0.5229], ["Si", 0.6667, 1.0, 0.5229], ["Si", 0.8333, 0.3333, 0.5229], ["Si", 0.0, 0.6667, 0.5229], ["Si", 0.0, 0.1667, 0.5229], ["C", 0.1667, 0.6667, 0.5082], ["C", 0.3333, 0.0, 0.5082], ["C", 0.1667, 0.1667, 0.5082], ["C", 0.3333, 0.5, 0.5082], ["C", 0.5, 0.8333, 0.5082], ["C", 0.5, 0.3333, 0.5082], ["C", 0.6667, 0.6667, 0.5082], ["C", 0.8333, 0.0, 0.5082], ["C", 0.6667, 0.1667, 0.5082], ["C", 0.8333, 0.5, 0.5082], ["C", 0.0, 0.8333, 0.5082], ["C", 0.0, 0.3333, 0.5082], ["Si", 0.1667, 0.6667, 0.464], ["Si", 0.3333, 0.0, 0.464], ["Si", 0.1667, 0.1667, 0.464], ["Si", 0.3333, 0.5, 0.464], ["Si", 0.5, 0.8333, 0.464], ["Si", 0.5, 0.3333, 0.464], ["Si", 0.6667, 0.6667, 0.464], ["Si", 0.8333, 0.0, 0.464], ["Si", 0.6667, 0.1667, 0.464], ["Si", 0.8333, 0.5, 0.464], ["Si", 0.0, 0.8333, 0.464], ["Si", 0.0, 0.3333, 0.464], ["C", 1.0, 0.5, 0.4495], ["C", 0.1667, 0.8333, 0.4495], ["C", 0.0, 0.0, 0.4495], ["C", 0.1667, 0.3333, 0.4495], ["C", 0.3333, 0.6667, 0.4495], ["C", 0.3333, 0.1667, 0.4495], ["C", 0.5, 0.5, 0.4495], ["C", 0.6667, 0.8333, 0.4495], ["C", 0.5, 1.0, 0.4495], ["C", 0.6667, 0.3333, 0.4495], ["C", 0.8333, 0.6667, 0.4495], ["C", 0.8333, 0.1667, 0.4495], ["Si", 1.0, 0.5, 0.4052], ["Si", 0.1667, 0.8333, 0.4052], ["Si", 0.0, 0.0, 0.4052], ["Si", 0.1667, 0.3333, 0.4052], ["Si", 0.3333, 0.6667, 0.4052], ["Si", 0.3333, 0.1667, 0.4052], ["Si", 0.5, 0.5, 0.4052], ["Si", 0.6667, 0.8333, 0.4052], ["Si", 0.5, 1.0, 0.4052], ["Si", 0.6667, 0.3333, 0.4052], ["Si", 0.8333, 0.6667, 0.4052], ["Si", 0.8333, 0.1667, 0.4052], ["C", 0.1667, 0.6667, 0.3904], ["C", 0.3333, 0.0, 0.3904], ["C", 0.1667, 0.1667, 0.3904], ["C", 0.3333, 0.5, 0.3904], ["C", 0.5, 0.8333, 0.3904], ["C", 0.5, 0.3333, 0.3904], ["C", 0.6667, 0.6667, 0.3904], ["C", 0.8333, 0.0, 0.3904], ["C", 0.6667, 0.1667, 0.3904], ["C", 0.8333, 0.5, 0.3904], ["C", 0.0, 0.8333, 0.3904], ["C", 0.0, 0.3333, 0.3904], ["H", 0.1667, 0.6667, 0.3654], ["H", 0.3333, 0.0, 0.3654], ["H", 0.1667, 0.1667, 0.3654], ["H", 0.3333, 0.5, 0.3654], ["H", 0.5, 0.8333, 0.3654], ["H", 0.5, 0.3333, 0.3654], ["H", 0.6667, 0.6667, 0.3654], ["H", 0.8333, 0.0, 0.3654], ["H", 0.6667, 0.1667, 0.3654], ["H", 0.8333, 0.5, 0.3654], ["H", 0.0, 0.8333, 0.3654], ["H", 0.0, 0.3333, 0.3654], ["Si", 0.9997, 0.4974, 0.9997], ["Si", 0.1702, 0.8331, 0.0002], ["Si", 0.0003, 0.999, 0.9993], ["Si", 0.1671, 0.3362, 0.9987], ["Si", 0.3345, 0.6669, 0.9997], ["Si", 0.3343, 0.1702, 0.9989], ["Si", 0.5017, 0.499, 0.9986], ["Si", 0.6697, 0.8324, 0.0006], ["Si", 0.4974, 0.9996, 0.0018], ["Si", 0.6631, 0.3311, 0.9999], ["Si", 0.8346, 0.6673, 0.0005], ["Si", 0.8337, 0.1696, 0.9991], ["C", 0.1673, 0.665, 0.0145], ["C", 0.3323, 0.0021, 0.0148], ["C", 0.166, 0.1677, 0.0134], ["C", 0.3349, 0.501, 0.0136], ["C", 0.5012, 0.8329, 0.0143], ["C", 0.4997, 0.3337, 0.0148], ["C", 0.667, 0.665, 0.0148], ["C", 0.8347, 0.0022, 0.0139], ["C", 0.6665, 0.1661, 0.0146], ["C", 0.8327, 0.4987, 0.0138], ["C", 0.0026, 0.8339, 0.0144], ["C", 0.0006, 0.333, 0.0144], ["Si", 0.1667, 0.666, 0.0587], ["Si", 0.3327, 0.0008, 0.0589], ["Si", 0.1663, 0.1668, 0.0582], ["Si", 0.3335, 0.5001, 0.0583], ["Si", 0.5002, 0.8328, 0.0588], ["Si", 0.4997, 0.3333, 0.0586], ["Si", 0.6664, 0.6657, 0.0588], ["Si", 0.8338, 0.0008, 0.0585], ["Si", 0.6667, 0.1666, 0.0588], ["Si", 0.8329, 0.4996, 0.0585], ["Si", 0.0007, 0.8337, 0.0587], ["Si", 0.0002, 0.333, 0.0586], ["C", 0.1667, 0.5, 0.0734], ["C", 0.3333, 0.8333, 0.0734], ["C", 0.1667, 1.0, 0.0734], ["C", 0.3333, 0.3333, 0.0734], ["C", 0.5, 0.6667, 0.0734], ["C", 0.5, 0.1667, 0.0734], ["C", 0.6667, 0.5, 0.0734], ["C", 0.8333, 0.8333, 0.0734], ["C", 0.6667, 1.0, 0.0734], ["C", 0.8333, 0.3333, 0.0734], ["C", 0.0, 0.6667, 0.0734], ["C", 0.0, 0.1667, 0.0734], ["Si", 0.1667, 0.5, 0.1177], ["Si", 0.3333, 0.8333, 0.1177], ["Si", 0.1667, 1.0, 0.1177], ["Si", 0.3333, 0.3333, 0.1177], ["Si", 0.5, 0.6667, 0.1177], ["Si", 0.5, 0.1667, 0.1177], ["Si", 0.6667, 0.5, 0.1177], ["Si", 0.8333, 0.8333, 0.1177], ["Si", 0.6667, 1.0, 0.1177], ["Si", 0.8333, 0.3333, 0.1177], ["Si", 0.0, 0.6667, 0.1177], ["Si", 0.0, 0.1667, 0.1177], ["C", 0.1667, 0.6667, 0.1325], ["C", 0.3333, 0.0, 0.1325], ["C", 0.1667, 0.1667, 0.1325], ["C", 0.3333, 0.5, 0.1325], ["C", 0.5, 0.8333, 0.1325], ["C", 0.5, 0.3333, 0.1325], ["C", 0.6667, 0.6667, 0.1325], ["C", 0.8333, 0.0, 0.1325], ["C", 0.6667, 0.1667, 0.1325], ["C", 0.8333, 0.5, 0.1325], ["C", 0.0, 0.8333, 0.1325], ["C", 0.0, 0.3333, 0.1325], ["Si", 0.1667, 0.6667, 0.1766], ["Si", 0.3333, 0.0, 0.1766], ["Si", 0.1667, 0.1667, 0.1766], ["Si", 0.3333, 0.5, 0.1766], ["Si", 0.5, 0.8333, 0.1766], ["Si", 0.5, 0.3333, 0.1766], ["Si", 0.6667, 0.6667, 0.1766], ["Si", 0.8333, 0.0, 0.1766], ["Si", 0.6667, 0.1667, 0.1766], ["Si", 0.8333, 0.5, 0.1766], ["Si", 0.0, 0.8333, 0.1766], ["Si", 0.0, 0.3333, 0.1766], ["C", 1.0, 0.5, 0.1912], ["C", 0.1667, 0.8333, 0.1912], ["C", 0.0, 0.0, 0.1912], ["C", 0.1667, 0.3333, 0.1912], ["C", 0.3333, 0.6667, 0.1912], ["C", 0.3333, 0.1667, 0.1912], ["C", 0.5, 0.5, 0.1912], ["C", 0.6667, 0.8333, 0.1912], ["C", 0.5, 1.0, 0.1912], ["C", 0.6667, 0.3333, 0.1912], ["C", 0.8333, 0.6667, 0.1912], ["C", 0.8333, 0.1667, 0.1912], ["Si", 1.0, 0.5, 0.2354], ["Si", 0.1667, 0.8333, 0.2354], ["Si", 0.0, 0.0, 0.2354], ["Si", 0.1667, 0.3333, 0.2354], ["Si", 0.3333, 0.6667, 0.2354], ["Si", 0.3333, 0.1667, 0.2354], ["Si", 0.5, 0.5, 0.2354], ["Si", 0.6667, 0.8333, 0.2354], ["Si", 0.5, 1.0, 0.2354], ["Si", 0.6667, 0.3333, 0.2354], ["Si", 0.8333, 0.6667, 0.2354], ["Si", 0.8333, 0.1667, 0.2354], ["C", 0.1667, 0.6667, 0.2502], ["C", 0.3333, 0.0, 0.2502], ["C", 0.1667, 0.1667, 0.2502], ["C", 0.3333, 0.5, 0.2502], ["C", 0.5, 0.8333, 0.2502], ["C", 0.5, 0.3333, 0.2502], ["C", 0.6667, 0.6667, 0.2502], ["C", 0.8333, 0.0, 0.2502], ["C", 0.6667, 0.1667, 0.2502], ["C", 0.8333, 0.5, 0.2502], ["C", 0.0, 0.8333, 0.2502], ["C", 0.0, 0.3333, 0.2502], ["H", 0.1667, 0.6667, 0.2752], ["H", 0.3333, 0.0, 0.2752], ["H", 0.1667, 0.1667, 0.2752], ["H", 0.3333, 0.5, 0.2752], ["H", 0.5, 0.8333, 0.2752], ["H", 0.5, 0.3333, 0.2752], ["H", 0.6667, 0.6667, 0.2752], ["H", 0.8333, 0.0, 0.2752], ["H", 0.6667, 0.1667, 0.2752], ["H", 0.8333, 0.5, 0.2752], ["H", 0.0, 0.8333, 0.2752], ["H", 0.0, 0.3333, 0.2752], ["Ti", 0.3519, 0.8334, 0.9372], ["Ti", 0.4526, 0.6014, 0.8588], ["O", 0.6808, 0.3385, 0.6789], ["O", 0.687, 0.8315, 0.7292], ["Ti", 0.9561, 0.3336, 0.9287], ["O", 0.4856, 0.484, 0.6794], ["O", 0.3726, 0.0016, 0.7935], ["O", 0.0419, 0.2539, 0.9062], ["Ti", 0.8022, 0.4178, 0.8822], ["Ti", 0.3315, 0.3259, 0.6978], ["Ti", 0.9631, 0.08, 0.8758], ["O", 0.1779, 0.9681, 0.7326], ["Ti", 0.3316, 0.8281, 0.815], ["Mg", 0.1578, 0.1717, 0.9361], ["Ti", 0.0276, 0.8419, 0.7108], ["O", 0.3595, 0.1455, 0.8504], ["O", 0.485, 0.9693, 0.8419], ["O", 0.0949, 0.2068, 0.8471], ["Ti", 0.8221, 0.0167, 0.7101], ["O", 0.2253, 0.7894, 0.9056], ["O", 0.38, 0.8318, 0.7304], ["O", 0.6889, 0.8272, 0.9626], ["O", 0.5221, 0.3009, 0.7984], ["O", 0.8839, 0.6002, 0.8538], ["Mg", 0.3255, 0.141, 0.7644], ["O", 0.3511, 0.6007, 0.8927], ["O", 0.9425, 0.7695, 0.9073], ["O", 0.2933, 0.2895, 0.7386], ["O", 0.5341, 0.9198, 0.9122], ["O", 0.4827, 0.9918, 0.9636], ["O", 0.4984, 0.491, 0.9605], ["O", 0.0067, 0.3001, 0.7912], ["Ti", 0.6773, 0.9732, 0.8201], ["O", 0.9782, 0.4918, 0.6789], ["O", 0.3408, 0.6748, 0.9597], ["O", 0.3487, 0.6386, 0.8279], ["O", 0.5086, 0.0259, 0.6785], ["O", 0.3364, 0.4078, 0.8454], ["O", 0.1411, 0.1141, 0.7853], ["Ti", 0.6622, 0.4594, 0.8177], ["O", 0.1717, 0.6948, 0.7879], ["Ti", 0.9726, 0.9627, 0.7788], ["Mg", 0.3386, 0.9878, 0.7044], ["Mg", 0.1342, 0.8875, 0.8812], ["O", 0.8154, 0.9597, 0.7986], ["O", 0.9984, 0.4932, 0.9613], ["O", 0.6069, 0.6045, 0.7888], ["Ti", 0.6629, 0.8987, 0.8894], ["O", 0.495, 0.1768, 0.9117], ["O", 0.6697, 0.1277, 0.7992], ["O", 0.6675, 0.3198, 0.8462], ["Ti", 0.8285, 0.8278, 0.9377], ["O", 0.184, 0.8216, 0.9619], ["O", 0.9857, 0.81, 0.802], ["Ti", 0.508, 0.1448, 0.827], ["O", 0.3598, 0.6753, 0.6791], ["O", 0.7872, 0.2584, 0.9052], ["O", 0.2789, 0.4415, 0.7869], ["Ti", 0.1453, 0.3833, 0.8234], ["O", 0.1769, 0.7795, 0.8442], ["Mg", 0.6349, 0.1342, 0.9355], ["Ti", 0.4418, 0.6205, 0.7851], ["O", 0.8951, 0.818, 0.7454], ["O", 0.6825, 0.0537, 0.7303], ["O", 0.3342, 0.1695, 0.6788], ["O", 0.8359, 0.4988, 0.7969], ["O", 0.3579, 0.3386, 0.9074], ["O", 0.0086, 0.6626, 0.727], ["Ti", 0.5086, 0.3192, 0.932], ["O", 0.3328, 0.184, 0.9606], ["O", 0.9932, 0.5069, 0.9029], ["O", 0.9694, 0.9718, 0.6819], ["O", 0.8565, 0.6678, 0.6796], ["O", 0.1808, 0.3252, 0.6787], ["O", 0.1672, 0.8499, 0.6788], ["Ti", 0.8545, 0.5108, 0.7066], ["O", 0.598, 0.8019, 0.8508], ["O", 0.8414, 0.9881, 0.9117], ["O", 0.9961, 0.9913, 0.9603], ["Mg", 0.3503, 0.5032, 0.9345], ["O", 0.6228, 0.5657, 0.8499], ["Ti", 0.1244, 0.303, 0.7559], ["O", 0.1688, 0.3443, 0.96], ["Mg", 0.5206, 0.9946, 0.7621], ["O", 0.4607, 0.6272, 0.7421], ["O", 0.6534, 0.8606, 0.6778], ["O", 0.6436, 0.3135, 0.9618], ["Mg", 0.1739, 0.6183, 0.8759], ["O", 0.6752, 0.7296, 0.9032], ["Ti", 0.0116, 0.6678, 0.8133], ["Ti", 0.4936, 0.7723, 0.7101], ["O", 0.9018, 0.8869, 0.8591], ["O", 0.1356, 0.0718, 0.8926], ["Mg", 0.0071, 0.6606, 0.936], ["O", 0.4903, 0.1393, 0.7341], ["O", 0.7962, 0.3447, 0.7331], ["O", 0.6991, 0.5367, 0.7286], ["O", 0.9643, 0.1076, 0.74], ["Mg", 0.1785, 0.6528, 0.7414], ["Ti", 0.6497, 0.1886, 0.7098], ["Ti", 0.2805, 0.24, 0.8693], ["O", 0.5033, 0.8313, 0.7908], ["Mg", 0.831, 0.3149, 0.7791], ["O", 0.702, 0.4714, 0.9043], ["Ti", 0.8021, 0.7041, 0.8735], ["Ti", 0.6917, 0.6732, 0.7477], ["O", 0.1284, 0.4461, 0.7371], ["O", 0.7809, 0.0579, 0.8589], ["O", 0.8266, 0.1555, 0.6802], ["O", 0.8307, 0.1856, 0.9606], ["O", 0.0675, 0.472, 0.8423], ["O", 0.8482, 0.6837, 0.962]]}, "definitions": "The barrier for holes is the channel's valence edge less the insulator's, and that for electrons is the insulator's conduction edge less the channel's. By our own rule, the glass's valence edge passes over one filled level for every 20 anions, which in oxides usually puts it 0.2 to 0.7 eV under the highest, and with nitrogen can put it further. Its conduction edge passes over up to as many empty levels that are spread over fewer than ten atoms.", "run_times": ["r²SCAN and HSE06 on the channel's crystal (8 atoms): 8 s on 16 vCPUs (Intel Xeon).", "melt, quench and vibrations of the glass with PET-MAD, 6 runs (108 atoms): 1,388 to 2,891 s each on 4 vCPUs (AMD EPYC, Intel Xeon).", "r²SCAN relaxation of the glass in the DFT code, 6 runs (108 atoms): 123 to 564 s each on 16 vCPUs (AMD EPYC).", "levels of the glass in the DFT code, once with HSE06 and twice with dielectric-dependent PBE0, 6 runs (108 atoms): 455 to 733 s each on 16 vCPUs (AMD EPYC, Intel Xeon).", "melt and quench of the insulator on the channel with PET-MAD, 10 runs (280 atoms): 852 to 2,344 s each on 16 vCPUs (AMD EPYC, Intel Xeon).", "r²SCAN relaxation of the stack in the DFT code, 10 runs (376 atoms): 196 to 450 s each on 16 vCPUs (AMD EPYC, Intel Xeon)."]}